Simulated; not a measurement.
{"formula": "Y3MnO7", "space_group": "C222_1", "property": "orbital make-up of the electronic states", "method": {"name": "r²SCAN+U (U = 1.7 eV on Mn), with Löwdin's projections of the states", "program": "our DFT code", "known_error": "In our tests on eleven compounds of Cr to Ni, VASP's U, which acts on other orbitals than our DFT code's, gave the d states 1 to 9 points more of the valence edge, in one made the lowest empty state another band's, and moved the d states' centre up by up to 0.4 eV and the anion's p down by up to 0.6 in the five where those were compared, while another choice of orbitals often changes a share by 10 to 60% of itself."}, "notes": ["Our DFT code projects the states on free atoms' orbitals, made orthogonal by Löwdin's method, and our own script averages over energy, so counts and shares are approximate.", "A shell's centre is the mean energy of the middle 80% of its filled states, over all its element's atoms, and its marks are the means around their 10% and 90% points. Its count includes its share of the bonds, so a formally empty shell has one too.", "What a shell has below the lowest energy that is counted, as in the 2s bands of N, O and F, is left out, so its count can be short.", "Energies are from the valence-band top, and states are counted down to −12 eV. A shell may have gaps between its marks, so its centre is a mean and needn't be a level. Weight in a distant band can pull a mark far out, and the centre too.", "The U lowers the filled states of the shell that it acts on and raises the empty ones, so these figures depend on its size.", "The shares of the highest filled and the lowest empty state are means over any states that are degenerate with them. Those within 0.3 eV can differ, since a flatter band nearby can outweigh that state.", "The rest of the states lies in shells that aren't named, such as most elements' outer s, or in no orbital, as between the atoms. Most metals' empty p shells aren't projected on, so their neighbours' counts and shares take in part of that weight.", "The d shell of Y is wide enough to take in part of the neighbours' states, so its weight in the filled states can be too high.", "The remaining notes are on the crystal's structure and ground state.", "In our tests on oxides, the gap in r²SCAN with a U missed measured ones by 0.5 eV on average, and was about as often too wide as too narrow.", "r²SCAN+U can choose the wrong magnetic order, or give one to a crystal that really has none."], "caution": "The crystal's structure or ground state is in some doubt; see the notes after the results.", "values": {"filled_shells": {"Y 4d": {"electrons_per_atom": 1.1, "centre_eV": -2.3, "lower_mark_eV": -3.9, "upper_mark_eV": -0.8}, "Mn 3d": {"electrons_per_atom": 4.8, "centre_eV": -3.44, "lower_mark_eV": -5.2, "upper_mark_eV": -0.9}, "O 2p": {"electrons_per_atom": 4.9, "centre_eV": -1.89, "lower_mark_eV": -3.9, "upper_mark_eV": -0.4}}, "shares_within_0.3_eV_of_the_valence_band_top_percent": {"O 2p": 91, "Mn 3d": 4, "Y 4d": 2, "the rest": 2}, "shares_within_0.3_eV_of_the_conduction_band_bottom_percent": {"O 2p": 88, "Y 4d": 7, "Mn 3d": 1, "the rest": 3}, "shares_of_the_highest_filled_state_percent": {"O 2p": 88, "Mn 3d": 9, "Y 4d": 1, "the rest": 2}, "shares_of_the_lowest_empty_state_percent": {"O 2p": 84, "Y 4d": 11, "Mn 3d": 2, "the rest": 3}, "other_spins_edge_below_the_valence_band_top_eV": 0.05, "other_spins_edge_above_the_conduction_band_bottom_eV": 1.42, "top_and_bottom_have_opposite_spins": true}, "structure": {"cell": {"a": 7.492, "b": 10.093, "c": 7.325}, "sites": [["Y", "4a", 0.0325, 0, 0], ["Y", "8c", 0.2286, 0.2727, 0.7555], ["Mn", "4a", 0.488, 0, 0], ["O", "4b", 0, 0.1347, 0.25], ["O", "4b", 0, 0.5637, 0.25], ["O", "4b", 0, 0.8623, 0.25], ["O", "8c", 0.1897, 0.3884, 0.0324], ["O", "8c", 0.1991, 0.3751, 0.4752]], "relaxed_in": "r²SCAN+U (U = 1.7 eV on Mn)", "starting_structure": "a calculated one from the Alexandria database"}, "ground_state": {"method": "r²SCAN+U", "program": "our DFT code", "energy_above_hull_meV_per_atom": 83, "magnetic_order": "ferromagnetic", "kind_of_order_is_decided_in_this_method": false}, "notes_on_the_results": {"notes": ["The remaining notes are on the crystal's structure and ground state.", "The magnetic order is undecided, since the lowest states are too close to rank with confidence.", "The gap depends on the order: in r²SCAN+U and on the same k-points, another state, with opposed spins and no net moment, has a gap that is 0.22 eV wider.", "The electrons with a U may settle in several states, and this is the lowest that a search found in this cell."]}, "run_times": {"this_property": ["Our DFT code, r²SCAN+U single point with density of states (22 atoms, 100 k-points, 648-point k-mesh for the density of states, spin-polarised): 2.3 min on 16 vCPUs (AMD EPYC)."]}}